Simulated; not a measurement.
{"formula": "CuHP2O6", "space_group": "C2/c", "property": "orbital make-up of the electronic states", "method": {"name": "r²SCAN+rVV10, with Löwdin's projections of the states", "program": "our DFT code", "known_error": "In our tests on 61 crystals, our DFT code and VASP agreed within 0.05 eV on a centre and 1 point on a share nine times in ten, but another choice of orbitals often changes a share by 10 to 60% of itself, and typically moves a centre by 0.1 eV, or by 0.3 for an early metal's d and 0.7 for a metal's p."}, "notes": ["Our DFT code projects the states on free atoms' orbitals, made orthogonal by Löwdin's method, and our own script averages over energy, so counts and shares are approximate.", "A shell's centre is the mean energy of the middle 80% of its filled states, over all its element's atoms, and its marks are the means around their 10% and 90% points. Its count includes its share of the bonds, so a formally empty shell has one too.", "Energies are from the valence-band top, and states are counted down to −12 eV. A shell may have gaps between its marks, so its centre is a mean and needn't be a level. Weight in a distant band can pull a mark far out, and the centre too.", "The shares of the highest filled and the lowest empty state are means over any states that are degenerate with them. Those within 0.3 eV can differ, since a flatter band nearby can outweigh that state.", "The remaining notes are on the crystal's structure and ground state.", "r²SCAN binds monovalent Cu in oxides too weakly against divalent Cu and the metal, by about 0.1 eV for each Cu atom in our test against measurement. So it makes Cu₂O unstable against CuO and Cu, though the real one is stable.", "r²SCAN+rVV10 puts Cu's and Ag's filled d levels too high, so such a compound's gap is typically 0.8 to 1.5 eV too narrow, and can close."], "caution": "Some of these results are doubtful; see the notes after them.", "structure": {"cell": {"a": 10.563, "b": 9.921, "c": 4.59, "beta": 108.69}, "sites": [["Cu", "4e", 0, 0.0917, 0.25], ["H", "4e", 0, 0.6963, 0.25], ["P", "8f", 0.1857, 0.4106, 0.6449], ["O", "8f", 0.093, 0.2983, 0.6571], ["O", "8f", 0.1451, 0.4564, 0.2937], ["O", "8f", 0.1696, 0.1165, 0.2215]], "relaxed_in": "r²SCAN+rVV10", "starting_structure": "a calculated one from the Alexandria database"}, "values": {"filled_shells": {"Cu 3d": {"electrons_per_atom": 9.7, "centre_eV": -0.94, "lower_mark_eV": -2.2, "upper_mark_eV": -0.4}, "H 1s": {"electrons_per_atom": 0.3, "centre_eV": -10.68, "lower_mark_eV": -11.4, "upper_mark_eV": -8.0}, "P 3p": {"electrons_per_atom": 1.0, "centre_eV": -8.32, "lower_mark_eV": -11.2, "upper_mark_eV": -4.7}, "O 2p": {"electrons_per_atom": 4.7, "centre_eV": -6.07, "lower_mark_eV": -9.7, "upper_mark_eV": -3.9}}, "shares_within_0.3_eV_of_the_valence_band_top_percent": {"Cu 3d": 82, "O 2p": 8, "P 3p": 1, "the rest": 10}, "shares_within_0.3_eV_of_the_conduction_band_bottom_percent": {"Cu 3d": 18, "O 2p": 7, "H 1s": 2, "P 3p": 1, "the rest": 71}, "shares_of_the_highest_filled_state_percent": {"Cu 3d": 81, "O 2p": 10, "the rest": 8}, "shares_of_the_lowest_empty_state_percent": {"Cu 3d": 19, "O 2p": 5, "H 1s": 3, "P 3p": 1, "the rest": 72}}, "ground_state": {"method": "r²SCAN+rVV10", "program": "our DFT code", "energy_above_hull_meV_per_atom": 58, "magnetic_order": "none"}, "notes_on_the_results": {"notes": ["What a shell has below the lowest energy that is counted, as in the 2s bands of N, O and F, is left out, so its count can be short. That limit may run through a band here, so the marks and centres of H 1s and P 3p may depend on it.", "The rest of the states lies in shells that aren't named, such as most elements' outer s, or in no orbital, as between the atoms. At the conduction-band bottom it is so large that the named shells are a poor description. Most metals' empty p shells aren't projected on, so their neighbours' counts and shares take in part of that weight."]}, "run_times": {"this_property": ["Our DFT code, r²SCAN+rVV10 single point with density of states (20 atoms, 96 k-points, 832-point k-mesh for the density of states): 57 s on 16 vCPUs (Intel Xeon)."]}}